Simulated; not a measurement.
{"formula": "ScTaSn", "space_group": "P4/nmm", "property": "plasma frequency and Fermi velocity", "method": {"name": "r²SCAN", "program": "The DFT code and BoltzTraP2 26.3.1", "known_error": "In our tests on 28 metals, its plasma frequencies missed the measured ones by 13% in the median and were mostly too high, most of all in the magnets Fe and FeSn, at 1.7 and 2.6 times the measured."}, "notes": ["BoltzTraP2 interpolated the bands from 385 irreducible k-points. The sums over the Fermi surface are at 300 K, without spin–orbit coupling. The plasma frequency is Drude's, unscreened. All electrons are taken to have one mean free path λ, which isn't calculated. Correlations that make electrons heavier are left out.", "These are the figures of the magnetic order that is given, and can change much with that order."], "caution": "The crystal's structure or ground state is in some doubt; see the notes after the results.", "structure": {"origin_choice": 2, "cell": {"a": 4.094, "c": 7.704}, "sites": [["Sc", "2c", 0.25, 0.25, 0.3384], ["Ta", "2a", 0.75, 0.25, 0], ["Sn", "2c", 0.25, 0.25, 0.7281]], "relaxed_in": "r²SCAN", "starting_structure": "a calculated one from the Alexandria database"}, "values": {"plasma_frequency_eV": 3.21, "rms_fermi_velocity_1e5_m_per_s": 3.7, "resistivity_times_mean_free_path_1e-16_ohm_m2": 19.3, "lowest_plasma_frequency_eV": 2.27, "highest_plasma_frequency_eV": 3.59, "resistivity_times_mean_free_path_along_best_axis_1e-16_ohm_m2": 16.2, "resistivity_times_mean_free_path_along_worst_axis_1e-16_ohm_m2": 31.3, "spin_polarisation_of_current_percent": 19}, "ground_state": {"method": "r²SCAN", "program": "dft", "energy_above_hull_meV_per_atom": 55, "magnetic_order": "ferromagnetic", "kind_of_order_is_decided_in_this_method": false}, "notes_on_the_results": {"notes": ["The plasma frequency is 3.59 eV in the ab plane and 2.27 along c, with a root mean square of 3.21.", "The resistivity times λ is 16.2 × 10⁻¹⁶ Ω m² in the ab plane and 31.3 along c, with a harmonic mean of 19.3.", "The mean plasma frequency is 2.47 eV for the majority spin and 2.05 eV for the minority spin, which add in squares. In these sums the two spins have 0.39 and 0.24 states per eV and atom, with root-mean-square velocities of 3.61 and 3.82 × 10⁵ m/s. With one relaxation time, the current's spin polarisation is 19%, in favour of the majority spin.", "The remaining notes are on the crystal's structure and ground state.", "The magnetic order is undecided, since the lowest states are too close to rank with confidence. DFT often gives a metal weak moments that the real one lacks, so this one's may not be real."]}, "run_times": {"this_property": ["r²SCAN single point with band energies (6 atoms, 648 k-points, bands at 72 k-points, spin-polarised): 32 s on 4 vCPUs (AMD EPYC).", "r²SCAN single point with band energies, 4 runs (6 atoms, 648 k-points, spin-polarised): from 9 s (bands at 160 k-points) to 15 s (bands at 320 k-points) on 16 vCPUs (AMD EPYC), summing to 52 s.", "BoltzTraP2, band interpolation and Boltzmann transport, 3 runs (6 atoms, 8 bands): from 3 s (160 irreducible k-points) to 4 s (385 irreducible k-points) on 4 vCPUs (AMD EPYC), summing to 11 s.", "Together these used 17 vCPU-minutes."]}}